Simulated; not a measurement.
{"material": "amorphous SiO₂/largely crystalline HfO₂ with an oxide layer of 75% Lu and 25% Ga", "family": "dipole layers between amorphous silica and largely crystalline hafnia", "design": {"dopant": "Ga", "codopant": "Lu", "share": 75}, "added_cations_1e14_per_cm2": {"Ga": 1.81, "Lu": 5.44}, "method": "Learned potentials made this structure. NEP89 quenched the two films, and PET-MAD relaxed them, and then, with every mass set to 25 u, melted the middle of the stack at 5000 K, held it at 3200 K for 4.5 ps, cooled it to 1400 K in 9 ps and then to 100 K, and relaxed it. r²SCAN at 500 eV (PAW, Γ point, dipole correction) then relaxed it for up to 12 steps, towards 0.12 eV/Å. Atoms tagged 0 stayed where the potentials put them, and those tagged 2 moved as one body. The undoped stacks' and crystalline oxides' values were calculated beforehand in the DFT code, with the same PAW files. A threshold shift is the vacuum step of a blank, which is the same stack with a layer of HfO₂, less this stack's.", "check_against_measurements": "This method missed its check: for six elements, differences between mean shifts were 0.32 V off, where 0.25 was allowed and predicting no change gives 0.44. That supports a large change's direction, and not its size. The other quantities are unchecked. No measured shift was compared for Ga. No measured shift was compared for Lu.", "limits": "There is no silicon channel, gate metal or fixed charge, and the layer was put at the interface by hand. The potentials have no explicit long-range electrostatics. PET-MAD's energies favour large dipoles more than r²SCAN's do, so it probably exaggerates differences between layers. The slab's free faces can set its gap. The melt's height is fixed by an assumed volume for each oxide, which the added thickness mostly repeats.", "note": "This is one small glass. Its step scatters from glass to glass by 0.6 to 1.2 V, depending on the layer, so only the mean of many is a prediction. A state's shares are as the DFT code divides it among the atoms, and another division would give other shares.", "zero_of_the_shifts": "The blank only adds HfO₂ to HfO₂, which should shift nothing, yet its vacuum step lies 0.26 ± 0.05 V from that of the stack with no layer, for an unknown cause. So the zero of these shifts is unsure by about that much, and those from the blank were mostly more negative than the measured ones. This layer's mean shift is negative from the blank and positive from the stack with no layer, so the calculation doesn't show which way it moves a threshold.", "threshold_shift_of_all_cells_V": {"mean": -0.138, "standard_error": 0.07, "cells": 128, "mean_from_the_stack_with_no_layer": 0.127}, "r2SCAN": {"vacuum_step_hafnia_less_silica_eV": -0.5, "slab_gap_eV": 4.074, "highest_filled_state_shares": {"Si": 0.0, "O": 0.96, "Hf": 0.04, "Lu": 0.0, "Ga": 0.0}, "lowest_empty_state_shares": {"Si": 0.04, "O": 0.61, "Hf": 0.2, "Lu": 0.1, "Ga": 0.05}, "threshold_shift_V": -1.592, "largest_force_left_eV_per_angstrom": 0.091, "dopants": {"Ga": {"effective_coordination_number": 3.68, "oxygen_bond_angstrom": 1.839, "share_of_its_oxygens_on_Si": 0.25, "share_of_its_oxygens_on_Hf": 0.75}, "Lu": {"effective_coordination_number": 5.2, "oxygen_bond_angstrom": 2.196, "share_of_its_oxygens_on_Si": 0.19, "share_of_its_oxygens_on_Hf": 0.85}}, "Si_O_Si_bridges": 44, "oxygens_on_one_Si": 8, "O_O_bonds": 0}, "structure_from_the_learned_potentials": {"cell_angstrom": [10.5, 10.5, 29.0], "elements": "Si O Si Si Si O O O O Si O O Si O O O O O Si O O Si O O Si Si O Si O Si O O O O Si O O Si O Si O O O Si Si O Si Si Si O Si O O O Si O O O O O O O O Si O O O O O Si O O O Hf Hf Hf Hf Hf Hf O Hf O Hf O O O O O Hf Hf O O O O Hf O O O Hf O O O O O Hf O O O O Hf Hf Hf Hf O O O O O O O O Hf O Hf O O O Hf O O O O Hf O O O O Hf O Hf O O Hf O O Lu Lu O O O Ga O O O O O O O Lu O Ga Lu Lu Lu", "tags": "11110110001110111110001100100110001001000111100100111100011001000011011112122121111121212221122221111212121121221211221111211221112211222222122211111111111111111111", "positions_angstrom": [[9.123, 9.166, 11.698], [7.785, 10.116, 11.692], [8.886, 6.576, 12.813], [2.369, 7.45, 9.615], [8.864, 7.868, 6.456], [0.1, 2.394, 12.222], [1.777, 6.261, 10.544], [5.533, 2.681, 6.793], [7.373, 4.471, 6.153], [2.384, 2.802, 9.009], [5.763, 0.963, 12.728], [9.236, 3.837, 10.433], [6.111, 6.269, 11.166], [10.433, 10.126, 8.684], [2.629, 10.192, 12.912], [9.261, 1.358, 9.97], [9.043, 8.315, 10.315], [3.253, 1.605, 9.752], [7.945, 7.47, 9.49], [9.747, 3.645, 5.504], [7.304, 3.575, 8.597], [9.928, 2.061, 5.884], [7.228, 4.905, 16.309], [1.658, 7.676, 12.789], [4.35, 5.27, 8.913], [6.373, 3.944, 7.304], [2.429, 8.787, 10.581], [0.784, 9.171, 7.672], [3.167, 4.187, 8.794], [1.25, 6.235, 12.076], [10.136, 6.179, 11.898], [6.188, 0.344, 5.774], [8.029, 0.079, 7.62], [1.421, 7.861, 8.358], [10.189, 2.549, 10.668], [2.064, 2.247, 7.546], [4.922, 0.519, 8.127], [5.508, 2.46, 11.945], [10.311, 8.581, 6.535], [8.949, 4.845, 6.286], [3.718, 6.763, 8.993], [10.484, 3.65, 14.868], [8.84, 8.18, 12.978], [8.551, 4.463, 9.14], [4.743, 0.946, 9.685], [1.906, 10.106, 6.989], [2.13, 1.106, 6.412], [6.168, 10.075, 11.944], [5.07, 1.144, 6.627], [5.334, 5.141, 7.645], [5.32, 7.48, 13.62], [6.442, 6.654, 14.459], [5.662, 2.135, 10.351], [8.033, 5.88, 9.658], [7.746, 10.481, 6.014], [3.649, 1.097, 5.829], [9.071, 6.394, 5.781], [5.349, 5.164, 10.236], [5.207, 10.15, 10.603], [9.815, 1.931, 7.514], [0.899, 1.515, 5.414], [5.747, 8.947, 13.034], [9.45, 4.824, 7.843], [9.256, 0.728, 8.452], [8.181, 7.773, 7.941], [7.981, 8.925, 5.574], [4.972, 6.644, 12.27], [4.248, 2.353, 17.48], [8.751, 1.072, 5.297], [1.735, 9.157, 12.042], [6.51, 7.624, 10.286], [1.033, 2.923, 9.844], [3.666, 6.913, 17.572], [6.796, 9.132, 23.274], [3.723, 1.16, 13.831], [8.546, 6.548, 22.175], [5.044, 1.296, 22.172], [3.24, 2.263, 19.344], [5.044, 6.545, 22.176], [6.462, 3.562, 12.513], [6.855, 2.698, 19.731], [8.457, 6.592, 19.99], [8.096, 5.228, 18.26], [3.012, 4.264, 18.705], [1.543, 10.427, 23.643], [6.257, 4.088, 18.411], [10.299, 5.139, 21.696], [1.456, 1.827, 20.088], [10.295, 9.135, 23.275], [1.544, 6.546, 22.179], [10.292, 10.388, 21.691], [2.425, 2.562, 14.602], [3.093, 0.356, 18.645], [3.293, 10.384, 21.688], [10.295, 3.882, 23.277], [6.796, 2.409, 21.885], [1.542, 2.733, 23.7], [6.19, 9.55, 18.559], [6.093, 3.009, 16.561], [2.884, 9.76, 16.337], [1.801, 5.338, 16.166], [8.546, 7.984, 23.702], [5.052, 1.846, 20.107], [5.044, 10.425, 23.645], [6.759, 7.946, 19.621], [10.296, 7.665, 21.884], [9.594, 3.954, 17.312], [4.961, 1.235, 15.384], [8.543, 10.425, 23.649], [3.305, 6.107, 19.341], [8.546, 1.297, 22.174], [3.295, 9.132, 23.273], [10.202, 7.635, 19.322], [1.545, 7.986, 23.703], [6.842, 6.889, 17.969], [0.492, 8.954, 17.951], [6.797, 10.382, 21.689], [3.294, 7.658, 21.887], [4.68, 4.349, 15.818], [8.364, 9.628, 16.571], [0.302, 7.522, 15.515], [10.33, 5.454, 15.932], [10.294, 2.416, 21.882], [1.425, 0.242, 17.449], [8.643, 8.994, 19.55], [6.796, 7.659, 21.886], [8.542, 5.174, 23.646], [2.834, 3.588, 16.404], [8.419, 1.381, 20.022], [8.484, 3.927, 19.736], [5.045, 2.733, 23.699], [3.291, 5.132, 21.693], [8.125, 10.495, 18.338], [7.606, 2.614, 15.261], [6.792, 5.133, 21.691], [3.294, 2.41, 21.885], [5.043, 5.174, 23.649], [3.293, 3.881, 23.276], [8.546, 2.733, 23.702], [1.542, 1.298, 22.171], [6.854, 1.589, 17.896], [5.045, 7.984, 23.699], [6.795, 3.88, 23.274], [1.545, 5.176, 23.656], [9.778, 6.443, 17.756], [4.69, 0.14, 17.285], [2.446, 7.688, 15.933], [5.063, 6.804, 20.063], [7.48, 5.985, 12.151], [1.596, 2.313, 17.384], [9.988, 9.055, 16.075], [1.759, 4.998, 12.944], [0.162, 9.688, 11.846], [0.325, 0.178, 15.66], [9.067, 5.787, 14.222], [3.967, 2.569, 12.459], [9.865, 1.086, 17.928], [4.18, 7.531, 14.774], [9.573, 2.085, 15.953], [1.507, 6.808, 19.923], [1.103, 3.372, 13.417], [5.519, 6.322, 16.377], [10.171, 2.666, 19.345], [7.294, 4.551, 14.122]]}, "structure_after_r2SCAN": {"cell_angstrom": [10.5, 10.5, 29.0], "elements": "Si O Si Si Si O O O O Si O O Si O O O O O Si O O Si O O Si Si O Si O Si O O O O Si O O Si O Si O O O Si Si O Si Si Si O Si O O O Si O O O O O O O O Si O O O O O Si O O O Hf Hf Hf Hf Hf Hf O Hf O Hf O O O O O Hf Hf O O O O Hf O O O Hf O O O O O Hf O O O O Hf Hf Hf Hf O O O O O O O O Hf O Hf O O O Hf O O O O Hf O O O O Hf O Hf O O Hf O O Lu Lu O O O Ga O O O O O O O Lu O Ga Lu Lu Lu", "tags": "11110110001110111110001100100110001001000111100100111100011001000011011112122121111121212221122221111212121121221211221111211221112211222222122211111111111111111111", "positions_angstrom": [[8.903, 9.257, 11.718], [7.602, 10.248, 11.775], [8.587, 6.656, 12.764], [2.327, 7.412, 9.627], [8.864, 7.868, 6.456], [-0.076, 2.316, 12.163], [1.624, 6.266, 10.55], [5.533, 2.681, 6.793], [7.373, 4.471, 6.153], [2.384, 2.802, 9.009], [5.497, 1.073, 12.71], [9.238, 3.871, 10.403], [5.864, 6.412, 11.096], [10.433, 10.126, 8.684], [2.373, 10.204, 12.836], [9.187, 1.363, 9.942], [8.793, 8.426, 10.332], [3.179, 1.554, 9.731], [7.822, 7.488, 9.46], [9.747, 3.645, 5.504], [7.304, 3.575, 8.597], [9.928, 2.061, 5.884], [6.441, 4.835, 16.171], [1.371, 7.693, 12.798], [4.35, 5.27, 8.913], [6.373, 3.944, 7.304], [2.308, 8.745, 10.604], [0.784, 9.171, 7.672], [3.167, 4.187, 8.794], [0.972, 6.255, 12.042], [9.855, 6.256, 11.863], [6.188, 0.344, 5.774], [8.029, 0.079, 7.62], [1.421, 7.861, 8.358], [10.134, 2.545, 10.609], [2.064, 2.247, 7.546], [4.922, 0.519, 8.127], [5.278, 2.536, 11.877], [10.311, 8.581, 6.535], [8.949, 4.845, 6.286], [3.718, 6.763, 8.993], [9.874, 3.681, 14.757], [8.612, 8.255, 12.983], [8.526, 4.505, 9.135], [4.677, 0.931, 9.671], [1.906, 10.106, 6.989], [2.13, 1.106, 6.412], [5.981, 10.177, 12.01], [5.07, 1.144, 6.627], [5.334, 5.141, 7.645], [4.931, 7.588, 13.514], [5.893, 6.592, 14.35], [5.547, 2.158, 10.307], [8.016, 5.918, 9.658], [7.746, 10.481, 6.014], [3.649, 1.097, 5.829], [9.071, 6.394, 5.781], [5.277, 5.159, 10.252], [5.093, 10.159, 10.621], [9.815, 1.931, 7.514], [0.899, 1.515, 5.414], [5.566, 9.029, 13.071], [9.45, 4.824, 7.843], [9.256, 0.728, 8.452], [8.181, 7.773, 7.941], [7.981, 8.925, 5.574], [4.642, 6.876, 12.064], [3.362, 2.29, 17.31], [8.751, 1.072, 5.297], [1.508, 9.15, 11.989], [6.317, 7.637, 10.088], [1.012, 2.902, 9.83], [2.85, 6.922, 17.304], [5.774, 8.947, 23.042], [3.27, 1.305, 13.645], [7.524, 6.363, 21.943], [4.021, 1.112, 21.941], [2.277, 2.207, 19.18], [4.022, 6.361, 21.944], [6.234, 3.655, 12.392], [5.875, 2.587, 19.523], [7.484, 6.498, 19.806], [7.222, 5.149, 18.109], [2.104, 4.214, 18.488], [0.521, 10.242, 23.412], [5.36, 3.994, 18.195], [9.277, 4.955, 21.464], [0.48, 1.67, 19.844], [9.273, 8.95, 23.043], [0.522, 6.362, 21.948], [9.269, 10.204, 21.459], [1.886, 2.529, 14.462], [2.201, 0.303, 18.488], [2.27, 10.199, 21.457], [9.273, 3.698, 23.045], [5.774, 2.224, 21.653], [0.52, 2.548, 23.468], [5.251, 9.45, 18.338], [5.304, 2.926, 16.35], [2.018, 9.694, 16.205], [1.104, 5.363, 16.069], [7.524, 7.799, 23.47], [4.072, 1.726, 19.891], [4.022, 10.24, 23.413], [5.781, 7.86, 19.435], [9.274, 7.48, 21.653], [8.844, 3.944, 17.229], [4.35, 1.202, 15.264], [7.52, 10.241, 23.417], [2.337, 6.108, 19.03], [7.524, 1.112, 21.942], [2.273, 8.948, 23.041], [9.23, 7.615, 19.206], [0.522, 7.802, 23.471], [5.923, 6.787, 17.81], [-0.489, 8.977, 17.904], [5.774, 10.198, 21.457], [2.272, 7.474, 21.655], [3.878, 4.275, 15.66], [7.492, 9.421, 16.395], [-0.369, 7.526, 15.469], [9.669, 5.487, 15.934], [9.272, 2.232, 21.65], [0.539, 0.161, 17.329], [7.623, 8.913, 19.376], [5.774, 7.474, 21.654], [7.52, 4.99, 23.414], [2.053, 3.549, 16.321], [7.426, 1.253, 19.811], [7.502, 3.816, 19.571], [4.023, 2.548, 23.467], [2.269, 4.947, 21.461], [7.204, 10.384, 18.096], [6.948, 2.596, 15.156], [5.77, 4.948, 21.459], [2.272, 2.225, 21.654], [4.02, 4.989, 23.417], [2.271, 3.696, 23.044], [7.524, 2.549, 23.47], [0.52, 1.114, 21.939], [5.9, 1.467, 17.707], [4.023, 7.799, 23.468], [5.773, 3.696, 23.042], [0.522, 4.991, 23.424], [8.849, 6.459, 17.608], [3.82, 0.099, 17.16], [1.79, 7.701, 15.551], [4.062, 6.694, 19.84], [7.178, 6.154, 12.081], [0.707, 2.222, 17.133], [9.16, 8.993, 15.93], [1.391, 5.018, 12.947], [-0.035, 9.714, 11.795], [-0.525, 0.111, 15.504], [8.615, 5.844, 14.155], [3.722, 2.71, 12.319], [8.919, 1.034, 17.732], [3.708, 7.682, 14.577], [8.917, 2.092, 15.814], [0.527, 6.703, 19.692], [0.61, 3.437, 13.405], [4.722, 6.232, 16.169], [9.183, 2.571, 19.2], [6.882, 4.588, 14.084]]}, "run_times": ["melt and quench of 2 cells with the learned potential PET-MAD, 64 runs (164 atoms): 2,304 to 6,166 s each on 4 vCPUs (AMD EPYC, Intel Xeon).", "r²SCAN relaxation, 128 runs (164 atoms): 111 to 1,505 s each on 16 vCPUs (AMD EPYC, Intel Xeon).", "HSE06 single point, 4 runs (164 atoms): 470 to 1,416 s each on 16 vCPUs (AMD EPYC, Intel Xeon)."]}